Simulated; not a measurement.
{"formula": "Ho3Co2Ge3", "space_group": "Cmcm", "property": "electric field gradients and quadrupole couplings", "method": {"name": "r²SCAN", "program": "our DFT code", "known_error": "In our tests on 74 crystals, none a known magnet or with a U, 83 quadrupole couplings lay typically 10% from the measured ones, but small ones can be far off, and in four salts with nearly degenerate d orbitals Fe's Mössbauer splittings were mostly 1.6 to 3 times too large."}, "notes": ["The gradients are for atoms at rest. Vzz is the tensor's principal value of largest size. A coupling is the size of eQVzz/h, for the isotope's tabulated quadrupole moment Q (Stone, IAEA, INDC(NDS)-0833, 2021). A site's number counts its element's sites in the structure's order.", "The gradients are those of the magnetic state, whose order, uneven filling of the orbitals or slight distortion can give a site a gradient or an asymmetry that the structure's symmetry forbids. Where it makes a site's atoms differ, the largest is given. An NQR line leaves out the hyperfine field of that order, which would split it.", "In our tests on five metals of lanthanides with 4f in the core, each relaxed in both codes, our DFT code's and VASP's gradients at atoms other than the lanthanide and Pt differed by up to a quarter, and small ones and their asymmetries by more.", "Any hyperfine field from the 4f moments of Ho is left out.", "The remaining notes are on the crystal's structure and ground state.", "Ho is calculated as trivalent, with its 4f electrons held in the core, so their moment and levels are left out. Its PAW file is pslibrary's, regenerated with an added f projector that was set by agreement with VASP.", "r²SCAN can give a metal moments that are too large, or that the real one lacks, and can choose the wrong order."], "caution": "Some of these results are doubtful; see the notes after them.", "values": {"sites": {"Ho1": {"Vzz_1e21_V_per_m2": null}, "Ho2": {"Vzz_1e21_V_per_m2": null}, "Co": {"Vzz_1e21_V_per_m2": -5.86, "asymmetry": 0.86, "Vzz_axis": "at 62° to its shortest bond (to Ge)", "isotope": "59Co", "quadrupole_coupling_size_MHz": 59.5, "highest_NQR_line_MHz": 11.7}, "Ge1": {"Vzz_1e21_V_per_m2": -3.51, "asymmetry": 0.98, "isotope": "73Ge", "quadrupole_coupling_size_MHz": 16.6, "highest_NQR_line_MHz": 2.55}, "Ge2": {"Vzz_1e21_V_per_m2": 10.4, "asymmetry": 0.41, "isotope": "73Ge", "quadrupole_coupling_size_MHz": 49.1, "highest_NQR_line_MHz": 8.08}}}, "structure": {"cell": {"a": 4.17, "b": 10.366, "c": 13.812}, "sites": [["Ho", "4c", 0, 0.1371, 0.25], ["Ho", "8f", 0, 0.4156, 0.1097], ["Co", "8f", 0, 0.2904, 0.5871], ["Ge", "4c", 0, 0.8343, 0.25], ["Ge", "8f", 0, 0.1207, 0.0412]], "relaxed_in": "r²SCAN", "starting_structure": "a calculated one from the Open Quantum Materials Database"}, "ground_state": {"method": "r²SCAN", "program": "our DFT code", "energy_above_hull_meV_per_atom": 0, "magnetic_order_without_4f_moments": "antiferromagnetic"}, "notes_on_the_results": {"notes": ["In 10²¹ V/m², Vzz comes out as −12.8 (asymmetry 0.03) at Ho1 and −2.61 (asymmetry 0.15) at Ho2. That isn't given as a value, since the 4f electrons are frozen as a round shell, which leaves out their own gradient.", "By Löwdin's projections, Co's d orbitals hold 7.86 electrons, and dxy + dx²−y² − (dxz + dyz)/2 − dz² is −0.19, with z along the axis of Vzz. These counts move charge from anions to cations, so they compare only between sites with like neighbours, and to about 0.03 electron. A positive imbalance makes Vzz more positive, but uneven p orbitals, which aren't counted, often outweigh it.", "At Ge1 and Ge2, a coarser mesh of k-points may change the gradient by up to a quarter, or by 0.04 × 10²¹ V/m² where it is small.", "Where the asymmetry is near 1, Vzz's sign and axis say little."]}, "run_times": {"this_property": ["Our DFT code, r²SCAN single point with electric field gradients, 2 runs (32 atoms, spin-polarised): 87 s (84 k-points) and 1.7 min (168 k-points) on 16 vCPUs (AMD EPYC).", "Our DFT code, r²SCAN single point (32 atoms, 144 k-points, spin-polarised): 3.0 min on 16 vCPUs (AMD EPYC).", "Together these used 98 vCPU-minutes."]}}